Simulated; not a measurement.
{"formula": "SrWO4", "space_group": "I4_1/a", "property": "relaxed structure and ground state", "method": {"name": "AM05", "program": "VASP 6.6.1", "in_general": "The crystal is relaxed with density functional theory in VASP, a plane-wave PAW code, using AM05, a GGA functional, with spin. DFT starts from a learned potential's guess (PET-MAD or PET-OMat) where that lies near the starting structure, and from the starting structure too where the guess goes far. A few collinear magnetic orders are tried wherever a moment survives, and the relaxation keeps the starting symmetry unless such an order lowers it. All this is at 0 K, for perfectly ordered crystals, without zero-point energy, spin–orbit coupling, a Hubbard U or long-range dispersion forces. VASP gives the energies, forces and stresses, and our own optimiser moves the atoms and the cell, with the stress corrected for the finite cutoff."}, "structure": {"origin_choice": 2, "cell": {"a": 5.434, "c": 11.96}, "sites": [["Sr", "4a", 0, 0.25, 0.125], ["W", "4b", 0, 0.25, 0.625], ["O", "16f", 0.14, 0.014, 0.7076]], "relaxed_in": "AM05", "starting_structure": "a calculated one from the Materials Project", "before_relaxation": {"space_group": "I4_1/a", "origin_choice": 2, "cell": {"a": 5.44, "c": 11.94}, "sites": [["Sr", "4a", 0, 0.25, 0.125], ["W", "4b", 0, 0.25, 0.625], ["O", "16f", 0.1422, 0.0144, 0.708]]}}, "values": {"volume_Å3_per_atom": 14.71, "density_g_per_cm3": 6.31, "band_gap_eV": 4.48, "least_direct_gap_eV": 4.48, "magnetic_order": "none"}, "notes_on_the_results": {"notes": ["Relaxed SrWO₄: space group I4_1/a, 12 atoms in the primitive cell, 14.71 Å³ per atom, 6.31 g/cm³", "Neighbours: Sr has 8 O (4 at 2.58 and 4 at 2.62 Å) [SrO₈ triangular dodecahedron]. W has 4 O at 1.79 Å [WO₄ tetrahedron]. O has 1 W at 1.79 Å and 2 Sr at 2.58 and 2.62 Å. The shortest Sr–W distance is 3.84 Å.", "Elemental O couldn't be calculated in AM05, so there is no formation energy.", "Magnetism: no moments survive from a start with parallel spins.", "Band gap (AM05): 4.48 eV, direct, at Γ."]}, "run_times": {"this_calculation": ["VASP, AM05 single point, 2 runs (12 atoms): 94 s (128 k-points) and 6.5 min (32 k-points, spin-polarised, light settings) on 16 vCPUs.", "The learned potential PET-OMat, finite-difference Hessian to precondition DFT's relaxation (12 atoms): 8 s on 4 vCPUs (Intel Xeon).", "VASP, AM05 relaxation (12 atoms, 32 k-points, 3 steps): 95 s on 16 vCPUs (Intel Xeon).", "VASP, AM05 single point with band energies (12 atoms, 75 k-points, bands at 52 k-points): 2.8 min on 16 vCPUs (Intel Xeon).", "Together these used 3.3 vCPU-hours."]}}